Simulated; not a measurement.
{"material": "amorphous Al₆₃La₃₇ oxide", "family": "amorphous high-κ oxides", "design": {"base": "Al", "second": "La", "second_percent": 37, "third": null, "third_percent": 0, "fourth": null, "fourth_percent": 0, "nitrogen": 0}, "nominal_atomic_percent": {"Al": 25.2, "La": 14.8, "O": 60.0}, "method": "One cell of this glass, which learned potentials quenched from the melt and DFT then relaxed. One cell's values scatter about the glass's. Springs kept the hot anions from pairing. So fast a quench leaves more disorder than a real glass has, and the composition may really crystallise or unmix. VASP then calculated the cells in r²SCAN+rVV10 at one k-point, without spin. A cell counts as relaxed if no force is over 0.15 eV/Å. A learned potential proposes how the ions follow a strain or a field, and directions in which it slides are pinned. That can leave one cell's modulus a fifth too high. The moduli are Voigt's averages, an upper bound. Neighbours are counted within 1.32 times the cation's usual distance to its three nearest anions, and their means are over the cations. The mean bond length averages each kind of bond's median. The formation energy is from the elements' crystals and molecules, whose runs had their own cutoff and k-meshes, with no correction. The electrons' responses are plain r²SCAN's. The spectrum is of independent electrons on a finer mesh, with the empty bands raised by HSE06's shift. Tauc's line is fitted where α is 30,000 to 200,000 per cm, and no gap is given where it ends well below the cells' lowest transitions. The index is at 633 nm, from ε∞ in a finite field, with that spectrum's dispersion.", "check_against_measurements": {"summary": "Against measurements on dense films and bulk glasses of oxides and oxynitrides, this method's mean error, and its root-mean-square error in a change, were: density 1% low and 5% (45 cases); Young's modulus 18% low and 21% (29 cases); index 1% high and 3% (34 cases); dielectric constant κ 3% low and 37% (76 cases); Tauc gap 13% low and 23% (31 cases, and 1 with no value). Over amorphous materials of all sorts, they were 1% high and 2% for 50 bond lengths, and 1% high and 13% for 53 coordination numbers. No formation energy or thermal conductivity was compared.", "properties": {"density": {"bar": "met", "least_change_taken_as_resolved": "12%"}, "Young's modulus": {"bar": "missed, with an error in a change of 21% (23% among films), against a bar of 11% and 64% for predicting no change", "least_change_taken_as_resolved": "26%"}, "refractive index": {"bar": "missed, with an error in a change of 4.1% among films, against a bar of 3.5% and 19% for predicting no change", "least_change_taken_as_resolved": "7%"}, "dielectric constant κ": {"bar": "missed, with an error in a change of 37% (45% among films), against a bar of 15% and 90% for predicting no change", "least_change_taken_as_resolved": "57%"}, "Tauc gap": {"bar": "missed, with an error in a change of 23%, against a bar of 9% and 39% for predicting no change", "least_change_taken_as_resolved": "26%"}, "mean bond length": {"bar": "missed, with an error in a change of 2.7% among films, against a bar of 2% and 22% for predicting no change", "least_change_taken_as_resolved": "4%"}, "mean coordination number": {"bar": "missed, with an error in a change of 13% (15% among films), against a bar of 10% and 69% for predicting no change", "least_change_taken_as_resolved": "17%"}}}, "atoms_in_the_cell": {"Al": 25, "La": 15, "O": 60}, "density_g_per_cm3": 4.527, "youngs_modulus_gpa": 113.476, "mean_coordination": 5.375, "mean_bond_length_angstrom": 2.135, "formation_energy_ev_per_atom": -3.449, "static_dielectric_constant": 13.24, "refractive_index": 1.828, "tauc_gap_ev": 5.922, "bulk_modulus_gpa": 88.232, "shear_modulus_gpa": 44.132, "electronic_dielectric_constant": 3.272, "hse06_gap_between_levels_at_gamma_ev": 5.203, "failures": [], "structure_from_the_learned_potential": {"cubic_cell_side_angstrom": 11.085, "positions_angstrom": {"Al": [[7.41, 0.353, 4.991], [8.651, 9.274, 9.463], [4.72, 1.068, 5.23], [7.833, 1.18, 10.67], [4.872, 0.815, 10.944], [5.992, 3.662, 0.702], [0.921, 1.752, 2.272], [3.643, 2.464, 2.4], [4.255, 5.9, 10.804], [3.256, 9.147, 6.538], [8.266, 8.911, 6.167], [8.671, 10.215, 2.04], [8.173, 7.792, 3.502], [11.035, 8.29, 2.554], [10.793, 2.488, 10.397], [8.64, 3.528, 8.697], [2.752, 7.488, 4.131], [5.544, 9.04, 4.842], [9.592, 7.432, 0.072], [7.475, 2.915, 6.012], [4.436, 5.516, 2.625], [6.989, 5.092, 4.593], [8.476, 5.265, 1.92], [2.922, 8.383, 9.66], [9.197, 6.327, 8.115]], "La": [[10.804, 3.489, 5.689], [0.288, 10.442, 10.968], [5.651, 10.305, 8.264], [1.521, 5.1, 8.654], [8.873, 2.312, 2.818], [3.42, 9.969, 2.019], [0.117, 10.775, 4.541], [5.258, 3.151, 8.534], [5.957, 6.597, 7.795], [6.399, 8.168, 0.376], [1.023, 5.088, 1.352], [9.571, 0.728, 7.652], [2.27, 0.895, 7.549], [3.713, 4.251, 5.581], [0.312, 8.235, 7.278]], "O": [[1.61, 9.947, 6.308], [2.026, 3.08, 2.159], [3.812, 2.035, 4.062], [8.735, 1.593, 5.626], [1.573, 8.435, 3.204], [2.674, 5.274, 10.809], [4.434, 7.385, 9.84], [2.564, 7.563, 5.871], [8.962, 9.125, 0.126], [10.075, 3.181, 7.818], [5.517, 4.7, 10.447], [5.771, 10.724, 4.349], [4.004, 10.821, 6.202], [4.117, 5.071, 7.832], [7.77, 6.107, 3.341], [8.551, 11.026, 3.665], [7.84, 11.023, 9.431], [4.801, 6.567, 1.291], [10.701, 5.909, 7.329], [9.848, 9.639, 6.1], [7.389, 10.424, 6.543], [1.731, 3.895, 6.576], [10.24, 9.868, 8.883], [2.375, 9.345, 11.066], [10.451, 9.915, 2.104], [5.358, 5.33, 4.06], [4.168, 2.235, 6.695], [1.686, 0.203, 2.492], [7.544, 8.867, 2.28], [7.414, 3.895, 1.627], [3.312, 9.483, 8.336], [9.616, 7.429, 9.418], [7.435, 2.556, 7.815], [4.247, 8.433, 3.795], [7.024, 8.519, 9.159], [8.05, 5.15, 8.702], [2.847, 5.866, 3.354], [4.636, 3.852, 1.865], [6.336, 1.834, 5.214], [6.475, 4.593, 6.27], [8.307, 7.405, 7.045], [10.986, 1.968, 3.675], [8.268, 3.88, 4.68], [0.22, 4.137, 10.412], [7.199, 8.324, 4.857], [0.484, 1.224, 9.418], [4.299, 1.106, 9.318], [4.019, 1.175, 1.302], [10.933, 1.695, 0.894], [8.277, 0.584, 1.127], [11.02, 7.334, 1.067], [8.958, 2.47, 10.133], [6.242, 2.049, 10.926], [5.075, 8.501, 6.511], [0.398, 1.263, 6.3], [1.626, 7.412, 9.015], [9.876, 7.87, 3.761], [5.298, 10.217, 0.024], [8.301, 6.466, 0.683], [9.989, 4.478, 2.243]]}}, "structure_relaxed_by_dft": {"cubic_cell_side_angstrom": 11.089, "positions_angstrom": {"Al": [[7.415, 0.345, 4.985], [8.649, 9.294, 9.48], [4.737, 1.067, 5.226], [7.839, 1.191, 10.679], [4.875, 0.816, 10.954], [6.003, 3.666, 0.704], [0.921, 1.751, 2.268], [3.651, 2.476, 2.402], [4.26, 5.899, 10.813], [3.254, 9.157, 6.546], [8.252, 8.904, 6.167], [8.673, 10.21, 2.021], [8.167, 7.784, 3.498], [11.043, 8.292, 2.552], [10.804, 2.482, 10.394], [8.634, 3.53, 8.702], [2.746, 7.498, 4.136], [5.543, 9.052, 4.85], [9.597, 7.436, 0.07], [7.483, 2.909, 6.015], [4.437, 5.526, 2.634], [6.993, 5.1, 4.607], [8.488, 5.258, 1.925], [2.932, 8.392, 9.671], [9.19, 6.331, 8.12]], "La": [[10.812, 3.481, 5.681], [0.304, 10.448, 10.981], [5.641, 10.321, 8.287], [1.533, 5.108, 8.645], [8.862, 2.291, 2.835], [3.428, 9.977, 2.032], [0.099, 10.778, 4.544], [5.269, 3.158, 8.541], [5.945, 6.603, 7.805], [6.408, 8.167, 0.375], [1.016, 5.08, 1.329], [9.569, 0.73, 7.656], [2.27, 0.93, 7.533], [3.736, 4.241, 5.586], [0.305, 8.253, 7.297]], "O": [[1.608, 9.966, 6.322], [2.03, 3.079, 2.153], [3.824, 2.061, 4.072], [8.745, 1.585, 5.605], [1.567, 8.45, 3.219], [2.683, 5.258, 10.804], [4.438, 7.381, 9.841], [2.557, 7.576, 5.879], [8.957, 9.133, 0.139], [10.049, 3.193, 7.789], [5.534, 4.712, 10.455], [5.773, 10.732, 4.343], [4.012, 10.818, 6.192], [4.108, 5.059, 7.842], [7.773, 6.096, 3.343], [8.548, 11.017, 3.655], [7.845, 11.029, 9.446], [4.8, 6.576, 1.294], [10.706, 5.928, 7.337], [9.833, 9.64, 6.11], [7.376, 10.422, 6.542], [1.752, 3.845, 6.604], [10.245, 9.881, 8.902], [2.386, 9.349, 11.08], [10.454, 9.917, 2.107], [5.362, 5.348, 4.071], [4.211, 2.22, 6.702], [1.691, 0.204, 2.489], [7.538, 8.867, 2.279], [7.429, 3.883, 1.63], [3.317, 9.491, 8.344], [9.601, 7.445, 9.419], [7.438, 2.539, 7.815], [4.243, 8.446, 3.804], [7.023, 8.53, 9.163], [8.04, 5.152, 8.702], [2.845, 5.872, 3.363], [4.648, 3.866, 1.868], [6.355, 1.835, 5.192], [6.457, 4.572, 6.275], [8.288, 7.396, 7.043], [10.985, 1.966, 3.666], [8.284, 3.897, 4.708], [0.216, 4.135, 10.393], [7.192, 8.327, 4.853], [0.499, 1.23, 9.405], [4.291, 1.119, 9.328], [4.033, 1.177, 1.313], [10.946, 1.684, 0.881], [8.285, 0.591, 1.13], [11.032, 7.344, 1.059], [8.974, 2.46, 10.121], [6.246, 2.055, 10.927], [5.075, 8.495, 6.518], [0.376, 1.265, 6.301], [1.628, 7.427, 9.025], [9.873, 7.863, 3.748], [5.317, 10.224, 0.009], [8.312, 6.466, 0.691], [10.009, 4.476, 2.248]]}}, "run_times": ["melt and quench on the learned potential PET-MAD-S 1.6 (with VASP's single points, to correct its pressure), 6 runs (100 atoms): 4,044 to 7,472 s each on 4 vCPUs (AMD EPYC, Intel Xeon).", "r²SCAN+rVV10 relaxation in VASP, 6 runs (100 atoms): 426 to 933 s each on 16 vCPUs (AMD EPYC).", "r²SCAN response to a field in VASP, 4 runs (100 atoms): 1,415 to 2,165 s each on 16 vCPUs (AMD EPYC, Intel Xeon).", "r²SCAN+rVV10 force constants in VASP, 4 runs (100 atoms): 587 to 1,072 s each on 16 vCPUs (AMD EPYC, Intel Xeon).", "r²SCAN+rVV10 elastic constants in VASP, 6 runs (100 atoms): 1,031 to 2,334 s each on 16 vCPUs (AMD EPYC, Intel Xeon).", "HSE06 levels in VASP, 4 runs (100 atoms): 151 to 404 s each on 16 vCPUs (AMD EPYC, Intel Xeon).", "r²SCAN optical spectrum in VASP, 4 runs (100 atoms): 725 to 1,015 s each on 16 vCPUs (AMD EPYC).", "a step, with no result: 4,207 s on 16 vCPUs (AMD EPYC)."]}